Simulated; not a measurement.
{"material": "amorphous SiO₂/largely crystalline HfO₂ with an oxide layer of 50% Dy and 50% Nd", "family": "dipole layers between amorphous silica and largely crystalline hafnia", "design": {"dopant": "Dy", "codopant": "Nd", "share": 50}, "added_cations_1e14_per_cm2": {"Dy": 3.63, "Nd": 3.63}, "method": "Learned potentials made this structure. NEP89 quenched the two films, and PET-MAD relaxed them, and then, with every mass set to 25 u, melted the middle of the stack at 5000 K, held it at 3200 K for 4.5 ps, cooled it to 1400 K in 9 ps and then to 100 K, and relaxed it. r²SCAN in our DFT code at 500 eV (PAW, Γ point, dipole correction) then relaxed it for up to 12 steps, towards 0.12 eV/Å. Atoms tagged 0 stayed where the potentials put them, and those tagged 2 moved as one body. The undoped stacks' and crystalline oxides' values were calculated beforehand in our DFT code, with the same PAW files. A threshold shift is the vacuum step of a blank, which is the same stack with a layer of HfO₂, less this stack's. The learned potential is poor for open 4f shells, so it melted Y in place of Dy, and only the DFT relaxation tells the two apart. There Dy is trivalent, with its 4f electrons held in the core, so their levels are left out of the gap. The learned potential is poor for open 4f shells, so it melted La in place of Nd, and only the DFT relaxation tells the two apart. There Nd is trivalent, with its 4f electrons held in the core, so their levels are left out of the gap.", "check_against_measurements": "This method missed its check: for six elements, differences between mean shifts were 0.32 V off, where 0.25 was allowed and predicting no change gives 0.44. That supports a large change's direction, and not its size. The other quantities are unchecked. Measured with Dy alone, in other stacks: about −0.25 V from a 1 nm cap, of which an unknown share reached the interface (Van Elshocht et al., Journal of Vacuum Science and Technology B 27, 209, 2009). No measured shift was compared for Nd.", "limits": "There is no silicon channel, gate metal or fixed charge, and the layer was put at the interface by hand. The potentials have no explicit long-range electrostatics. PET-MAD's energies favour large dipoles more than r²SCAN's do, so it probably exaggerates differences between layers. The slab's free faces can set its gap. The melt's height is fixed by an assumed volume for each oxide, which the added thickness mostly repeats.", "note": "This is one small glass. Its step scatters from glass to glass by 0.6 to 1.2 V, depending on the layer, so only the mean of many is a prediction. A state's shares are as our DFT code divides it among the atoms, and another division would give other shares.", "caution": "Some of these results are doubtful; see the notes after them.", "zero_of_the_shifts": "The blank only adds HfO₂ to HfO₂, which should shift nothing, yet its vacuum step lies 0.26 ± 0.05 V from that of the stack with no layer, for an unknown cause. So the zero of these shifts is unsure by about that much, and those from the blank were mostly more negative than the measured ones.", "threshold_shift_of_all_cells_V": {"mean": -0.592, "standard_error": 0.069, "cells": 128, "mean_from_the_stack_with_no_layer": -0.327}, "r2SCAN": {"vacuum_step_hafnia_less_silica_eV": -0.629, "slab_gap_eV": 4.228, "highest_filled_state_shares": {"O": 0.95, "Si": 0.0, "Hf": 0.04, "Dy": 0.0, "Nd": 0.0}, "lowest_empty_state_shares": {"O": 0.4, "Si": 0.0, "Hf": 0.59, "Dy": 0.01, "Nd": 0.0}, "threshold_shift_V": -0.736, "largest_force_left_eV_per_angstrom": 0.094, "dopants": {"Dy": {"effective_coordination_number": 4.79, "oxygen_bond_angstrom": 2.254, "share_of_its_oxygens_on_Si": 0.29, "share_of_its_oxygens_on_Hf": 0.62}, "Nd": {"effective_coordination_number": 5.18, "oxygen_bond_angstrom": 2.36, "share_of_its_oxygens_on_Si": 0.44, "share_of_its_oxygens_on_Hf": 0.44}}, "Si_O_Si_bridges": 42, "oxygens_on_one_Si": 11, "O_O_bonds": 0}, "structure_from_the_learned_potentials": {"cell_angstrom": [10.5, 10.5, 29.0], "elements": "O O O O O Si Si O Si Si Si Si O O O O O O Si O O O Si O Si Si O Si Si O O O O O O Si O O O O Si O O O O Si Si Si O O O Si Si Si O O O O O O O Si O O O Si O O Si Si O O Hf O O O Hf Hf O O O O Hf O O Hf O O Hf O Hf O O O Hf O O O O O Hf Hf O O O O O O O Hf O O O O O O O Hf Hf Hf Hf O O O O O Hf O O Hf Hf O O Hf Hf O O Hf Hf O Hf Hf O O O Dy O Dy O Nd Nd Dy Dy O Nd Nd O O O O O O O O", "tags": "00011101110100101100001110110011101000110001010010101100001001111000111112211211212111211122221112222112222221121112112221112222221211211211122111111111111111111111", "positions_angstrom": [[0.65, 7.372, 8.454], [7.923, 1.244, 8.683], [8.606, 9.774, 5.67], [0.792, 0.911, 17.988], [0.542, 6.381, 12.746], [7.462, 7.059, 9.82], [7.054, 9.508, 6.113], [4.781, 9.544, 11.77], [8.14, 2.832, 9.043], [5.004, 7.883, 11.242], [3.577, 5.791, 7.045], [3.262, 10.14, 12.355], [9.646, 9.429, 7.978], [1.666, 3.479, 5.118], [8.928, 7.738, 9.994], [0.365, 2.667, 7.216], [4.004, 2.93, 15.595], [2.087, 5.245, 10.894], [6.63, 6.561, 6.848], [2.725, 1.775, 6.74], [2.504, 6.864, 6.446], [7.392, 6.573, 8.293], [1.269, 4.991, 12.297], [0.948, 1.569, 10.978], [6.287, 4.514, 10.971], [6.426, 0.661, 8.42], [5.704, 0.511, 9.853], [10.159, 2.547, 11.216], [10.016, 9.482, 6.41], [9.395, 3.806, 5.346], [9.553, 3.01, 9.786], [7.313, 5.78, 10.785], [7.389, 9.915, 11.744], [0.58, 0.2, 6.227], [6.278, 4.218, 12.559], [1.262, 1.297, 7.23], [8.175, 3.65, 7.658], [7.003, 2.709, 5.419], [6.922, 3.347, 10.013], [3.755, 7.256, 10.391], [0.353, 3.848, 6.07], [1.536, 0.612, 8.658], [5.041, 6.431, 7.137], [1.688, 10.351, 15.622], [3.737, 4.37, 6.299], [1.994, 8.952, 14.872], [5.783, 1.675, 5.728], [3.136, 2.977, 5.734], [9.139, 1.623, 12.018], [4.432, 2.27, 5.001], [3.23, 1.08, 12.946], [7.929, 3.869, 6.072], [3.376, 5.689, 10.044], [1.301, 0.224, 10.186], [6.676, 9.743, 7.686], [6.801, 7.912, 5.943], [5.627, 1.62, 7.363], [6.175, 0.134, 5.287], [5.292, 7.109, 12.571], [0.434, 5.36, 6.686], [0.163, 8.031, 5.993], [10.12, 8.448, 9.165], [0.156, 9.518, 10.329], [6.227, 8.035, 10.179], [0.463, 8.48, 14.378], [0.928, 6.899, 6.899], [2.892, 5.455, 8.477], [7.207, 5.324, 5.961], [6.073, 0.234, 11.426], [10.181, 7.074, 13.942], [4.738, 4.816, 10.432], [1.677, 3.295, 18.527], [6.535, 0.515, 17.258], [1.56, 0.134, 21.986], [10.304, 8.239, 23.996], [1.823, 6.245, 18.191], [8.959, 4.965, 16.503], [3.308, 1.55, 22.469], [4.661, 10.308, 17.636], [10.486, 6.664, 20.39], [6.809, 0.18, 23.941], [3.315, 1.068, 20.138], [10.306, 6.799, 22.472], [5.312, 2.239, 18.036], [7.356, 9.393, 16.4], [5.123, 2.665, 19.921], [5.056, 7.913, 22.182], [3.333, 6.647, 20.408], [0.461, 7.734, 18.824], [7.58, 4.27, 15.188], [5.057, 9.387, 23.571], [8.568, 5.385, 21.986], [3.307, 0.181, 23.942], [8.554, 7.911, 22.184], [3.71, 6.548, 16.965], [9.714, 8.563, 17.392], [7.27, 6.444, 16.541], [6.803, 8.239, 23.999], [5.056, 2.665, 22.179], [6.808, 5.43, 23.941], [5.057, 4.136, 23.57], [1.336, 0.217, 19.841], [10.146, 9.422, 19.86], [10.31, 5.43, 23.946], [3.307, 5.432, 23.944], [3.308, 8.241, 23.997], [8.568, 0.133, 21.986], [1.559, 5.384, 21.987], [10.309, 0.179, 23.944], [10.2, 2.727, 18.422], [8.31, 3.902, 18.215], [8.557, 2.662, 22.184], [10.274, 4.178, 19.906], [9.138, 6.353, 18.282], [4.803, 5.753, 15.509], [1.556, 7.912, 22.186], [9.953, 6.104, 15.188], [1.799, 4.885, 19.795], [3.305, 6.801, 22.471], [6.804, 6.8, 22.472], [1.557, 9.386, 23.572], [6.791, 1.403, 20.374], [7.031, 9.419, 19.09], [10.154, 3.339, 16.516], [5.062, 0.138, 21.986], [10.309, 2.989, 23.993], [8.557, 9.385, 23.571], [6.805, 2.991, 23.995], [1.56, 2.662, 22.182], [1.559, 4.135, 23.571], [8.445, 5.159, 19.824], [3.309, 2.99, 23.996], [6.915, 6.659, 20.208], [5.044, 5.768, 19.794], [6.806, 1.552, 22.47], [6.428, 4.169, 19.98], [10.172, 1.462, 20.313], [8.56, 4.136, 23.571], [7.755, 7.951, 17.71], [4.483, 4.952, 18.025], [8.455, 0.146, 19.89], [10.308, 1.549, 22.47], [5.058, 5.386, 21.985], [3.633, 4.01, 20.245], [6.558, 1.719, 15.742], [4.453, 9.287, 19.478], [2.698, 7.876, 15.825], [9.955, 10.436, 16.311], [2.78, 9.044, 13.429], [6.702, 6.377, 14.16], [2.985, 1.563, 17.029], [9.267, 9.79, 12.613], [5.736, 3.863, 16.551], [0.081, 3.893, 11.999], [4.064, 3.131, 13.344], [7.73, 2.261, 13.819], [4.908, 7.469, 18.31], [2.54, 10.023, 10.906], [5.881, 1.473, 12.396], [8.557, 1.006, 18.022], [2.159, 9.034, 19.128], [8.791, 7.676, 13.359], [9.079, 0.387, 14.418], [2.278, 4.435, 13.372]]}, "structure_after_r2SCAN": {"cell_angstrom": [10.5, 10.5, 29.0], "elements": "O O O O O Si Si O Si Si Si Si O O O O O O Si O O O Si O Si Si O Si Si O O O O O O Si O O O O Si O O O O Si Si Si O O O Si Si Si O O O O O O O Si O O O Si O O Si Si O O Hf O O O Hf Hf O O O O Hf O O Hf O O Hf O Hf O O O Hf O O O O O Hf Hf O O O O O O O Hf O O O O O O O Hf Hf Hf Hf O O O O O Hf O O Hf Hf O O Hf Hf O O Hf Hf O Hf Hf O O O Dy O Dy O Nd Nd Dy Dy O Nd Nd O O O O O O O O", "tags": "00011101110100101100001110110011101000110001010010101100001001111000111112211211212111211122221112222112222221121112112221112222221211211211122111111111111111111111", "positions_angstrom": [[0.65, 7.372, 8.454], [7.923, 1.244, 8.683], [8.606, 9.774, 5.67], [0.906, 0.296, 17.72], [0.631, 6.22, 12.595], [7.456, 7.004, 9.834], [7.054, 9.508, 6.113], [4.774, 9.425, 11.743], [8.182, 2.814, 9.031], [5.009, 7.755, 11.296], [3.577, 5.791, 7.045], [3.238, 9.966, 12.315], [9.646, 9.429, 7.978], [1.666, 3.479, 5.118], [8.906, 7.754, 10.01], [0.365, 2.667, 7.216], [4.131, 2.395, 15.462], [2.162, 4.969, 10.866], [6.63, 6.561, 6.848], [2.725, 1.775, 6.74], [2.504, 6.864, 6.446], [7.392, 6.573, 8.293], [1.316, 4.78, 12.265], [1.038, 1.549, 10.953], [6.287, 4.44, 10.902], [6.426, 0.661, 8.42], [5.672, 0.45, 9.826], [10.184, 2.436, 11.16], [10.016, 9.482, 6.41], [9.395, 3.806, 5.346], [9.608, 2.99, 9.741], [7.35, 5.696, 10.772], [7.342, 9.833, 11.724], [0.58, 0.2, 6.227], [6.196, 4.076, 12.464], [1.262, 1.297, 7.23], [8.175, 3.65, 7.658], [7.003, 2.709, 5.419], [6.943, 3.278, 9.977], [3.719, 7.14, 10.495], [0.353, 3.848, 6.07], [1.536, 0.612, 8.658], [5.041, 6.431, 7.137], [1.912, 9.867, 15.498], [3.737, 4.37, 6.299], [2.112, 8.486, 14.699], [5.783, 1.675, 5.728], [3.136, 2.977, 5.734], [9.161, 1.409, 11.806], [4.432, 2.27, 5.001], [3.188, 0.862, 12.99], [7.929, 3.869, 6.072], [3.388, 5.593, 10.043], [1.341, 0.19, 10.177], [6.676, 9.743, 7.686], [6.801, 7.912, 5.943], [5.627, 1.62, 7.363], [6.175, 0.134, 5.287], [5.395, 7.011, 12.608], [0.434, 5.36, 6.686], [0.163, 8.031, 5.993], [10.113, 8.436, 9.156], [0.184, 9.483, 10.312], [6.187, 7.93, 10.18], [0.499, 8.131, 14.354], [0.928, 6.899, 6.899], [2.892, 5.455, 8.477], [7.207, 5.324, 5.961], [6.011, 0.12, 11.39], [10.199, 6.771, 13.808], [4.797, 4.771, 10.286], [1.784, 2.656, 18.213], [6.668, -0.094, 16.948], [1.642, -0.604, 21.68], [10.387, 7.501, 23.69], [1.91, 5.58, 17.853], [9.09, 4.392, 16.214], [3.39, 0.813, 22.163], [4.791, 9.699, 17.299], [10.606, 5.961, 20.071], [6.891, -0.557, 23.635], [3.403, 0.355, 19.777], [10.388, 6.061, 22.166], [5.446, 1.593, 17.772], [7.514, 8.803, 16.054], [5.251, 2.01, 19.652], [5.138, 7.176, 21.876], [3.358, 5.892, 20.106], [0.57, 7.07, 18.518], [7.712, 3.743, 14.89], [5.139, 8.649, 23.265], [8.65, 4.648, 21.68], [3.389, -0.556, 23.636], [8.636, 7.174, 21.878], [3.76, 5.899, 16.659], [9.878, 7.964, 17.072], [7.321, 5.837, 16.309], [6.885, 7.502, 23.693], [5.138, 1.927, 21.873], [6.89, 4.692, 23.635], [5.139, 3.399, 23.264], [1.43, -0.477, 19.534], [10.24, 8.732, 19.561], [10.392, 4.692, 23.64], [3.389, 4.694, 23.638], [3.39, 7.504, 23.691], [8.65, -0.604, 21.68], [1.641, 4.646, 21.681], [10.391, -0.558, 23.638], [10.306, 2.094, 18.105], [8.352, 3.319, 17.864], [8.639, 1.925, 21.878], [10.341, 3.508, 19.58], [9.256, 5.754, 17.978], [4.887, 5.103, 15.194], [1.638, 7.174, 21.88], [9.974, 5.675, 14.943], [1.896, 4.235, 19.496], [3.387, 6.064, 22.165], [6.886, 6.063, 22.166], [1.639, 8.649, 23.266], [6.882, 0.691, 20.072], [7.156, 8.768, 18.737], [10.265, 2.78, 16.223], [5.144, -0.6, 21.68], [10.391, 2.252, 23.687], [8.639, 8.648, 23.265], [6.887, 2.253, 23.689], [1.642, 1.924, 21.876], [1.641, 3.398, 23.265], [8.528, 4.521, 19.505], [3.391, 2.252, 23.69], [6.996, 5.987, 19.926], [5.115, 5.119, 19.497], [6.888, 0.815, 22.164], [6.528, 3.513, 19.661], [10.258, 0.775, 20.018], [8.642, 3.398, 23.265], [7.926, 7.376, 17.368], [4.569, 4.336, 17.729], [8.579, -0.515, 19.588], [10.39, 0.811, 22.164], [5.14, 4.649, 21.679], [3.732, 3.312, 19.916], [6.695, 1.171, 15.504], [4.561, 8.707, 19.147], [2.818, 7.315, 15.526], [10.129, 9.859, 16.015], [2.768, 8.713, 13.211], [6.771, 5.896, 14.005], [3.139, 0.982, 16.87], [9.254, 9.44, 12.401], [5.919, 3.277, 16.359], [0.062, 3.747, 12.017], [4.08, 2.932, 13.34], [7.794, 1.804, 13.627], [4.894, 6.834, 18.034], [2.584, 9.95, 10.825], [5.822, 1.365, 12.351], [8.686, 0.39, 17.729], [2.267, 8.363, 18.816], [8.805, 7.37, 13.24], [9.223, 0.035, 14.18], [2.286, 4.226, 13.372]]}, "notes_on_the_results": {"known_limit": "Where our DFT code holds a lanthanide's 4f shell in the core, it uses pslibrary's PAW files with an added f projector. That projector was set by agreement with VASP, so a repeat in VASP isn't wholly independent. "}, "run_times": ["melt and quench of 2 cells with the learned potential PET-MAD, 64 runs (164 atoms): 3,372 to 6,911 s each on 4 vCPUs (AMD EPYC).", "r²SCAN relaxation in our DFT code, 128 runs (164 atoms): 130 to 1,704 s each on 16 vCPUs (AMD EPYC, Intel Xeon).", "HSE06 single point in our DFT code, 4 runs (164 atoms): 450 to 790 s each on 16 vCPUs (AMD EPYC)."]}